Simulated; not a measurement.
{"formula": "Ag2MgCrF7", "space_group": "Imma", "property": "band gap and magnetic moments under pressure", "method": {"name": "r²SCAN+U (U = 1 eV on Cr), from cells of slightly less and more volume with the shape and atoms relaxed, at 0 K", "program": "dft", "known_error": "In our tests of r²SCAN on nine mostly stiff crystals without moments, the gap's dE/d ln V was on average 1.0 eV from the measured one and its dE/dP 7 meV per GPa, though a soft crystal's error per GPa can be many times that, and those tests say nothing of a magnet's slopes."}, "notes": ["The remaining notes are on the crystal's structure and ground state.", "In our tests on five chlorides and bromides, the gap in r²SCAN with a U was up to 1.5 eV too narrow. We have tested no fluoride, whose gap may be several eV too narrow.", "r²SCAN+U can choose the wrong magnetic order, or give one to a crystal that really has none."], "caution": "Some of these results are doubtful; see the notes after them.", "structure": {"cell": {"a": 7.281, "b": 10.237, "c": 7.663}, "sites": [["Ag", "4a", 0, 0, 0], ["Ag", "4c", 0.25, 0.25, 0.25], ["Mg", "4d", 0.25, 0.25, 0.75], ["Cr", "4b", 0, 0, 0.5], ["F", "4e", 0, 0.25, 0.8421], ["F", "8h", 0, 0.0929, 0.2818], ["F", "16j", 0.1912, 0.1148, 0.573]], "relaxed_in": "r²SCAN+U (U = 1 eV on Cr)", "starting_structure": "a guess, made by putting other elements into another crystal's structure, and relaxing or resizing it with learned potentials"}, "values": {"gap_slope_with_pressure_meV_per_GPa": -12.5, "gap_slope_with_log_volume_eV": 1.02, "least_direct_gap_slope_with_log_volume_eV": 0.89, "log_moment_slope_with_log_volume": 0.04, "hydrostatic_bulk_modulus_GPa": 81.7}, "ground_state": {"method": "r²SCAN+U", "program": "dft", "energy_above_hull_meV_per_atom": 0, "band_gap_eV": 2.37, "magnetic_order": "antiferromagnetic", "kind_of_order_is_decided_in_this_method": false}, "notes_on_the_results": {"notes": ["With 2% less and more volume (steps of 0.02 in ln V), and the shape and atoms relaxed, in the same magnetic order, the pressure changes by +1.72 and −1.55 GPa, which is a bulk modulus of 81.7 GPa. Each 1% of volume changes a by 0.24%, b by 0.28% and c by 0.48%.", "The r²SCAN+U gap changes by −19 meV when squeezed and by +21 meV when stretched, so dE/d ln V is 1.02 eV and dE/dP is −12.5 meV per GPa.", "The least direct gap changes by −17 meV when squeezed and by +19 meV when stretched, so its dE/d ln V is 0.89 eV and its dE/dP is −10.9 meV per GPa.", "The integral of the spin density's size, which is 0.28 μB per atom, changes by −0.07% when squeezed and by +0.07% when stretched, so d ln m/d ln V is 0.04.", "A slope of under 1 eV in the volume is within the method's error, so even its sign is unsure.", "The remaining notes are on the crystal's structure and ground state.", "The magnetic order is undecided, since the lowest states are too close to rank with confidence.", "The gap depends on the order: in r²SCAN+U and on the same k-points, another state, with a net moment of 3.0 μB per formula unit, has a gap that is 0.17 eV narrower."]}, "run_times": {"this_property": ["r²SCAN+U relaxation in a fixed cell, 6 runs (22 atoms, 5×5×5 k-mesh, spin-polarised): from 22 s (1 step) to 42 s (4 steps) on 16 vCPUs (AMD EPYC), summing to 3.3 min.", "r²SCAN+U single point with band energies, 3 runs (22 atoms, 5×5×5 k-mesh, spin-polarised): from 16 s (bands at 26 k-points) to 21 s (bands at 25 k-points) on 16 vCPUs (AMD EPYC), summing to 55 s.", "Together these used 67 vCPU-minutes."]}}